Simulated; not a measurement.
{"formula": "RbK2Te3", "space_group": "Cmcm", "property": "relaxed structure and formation energy", "method": {"name": "r²SCAN+rVV10", "program": "dft"}, "notes": ["A learned potential took the relaxation's first steps, and DFT finished it. No distortion of lower symmetry was looked for, except any that an order of spins or orbitals brings, so the crystal may be unstable against one.", "The values with spin–orbit coupling rest on a further run, with no atom moved. All the others leave it out.", "The hull is built from a list of measured and predicted phases of these elements, in the same method. Most of those were relaxed by a learned potential and then loosely by DFT, which in a few left the potential's cell as it was.", "The states at the Fermi level are averaged over about 0.1 eV.", "A label such as Te1 counts that element's sites, in the structure's order.", "The formation energy is relative to bcc Rb, bcc K and trigonal Te.", "Our list of phases has no other structure of this formula, so none was compared."], "values": {"formation_energy_eV_per_atom": -0.943, "energy_above_hull_meV_per_atom": 77, "cohesive_energy_eV_per_atom": 2.64, "band_gap_eV": 0.0, "states_at_fermi_level_per_eV_per_atom": 0.28, "unenhanced_sommerfeld_coefficient_mJ_per_K2_per_mol_of_atoms": 0.65, "density_g_per_cm3": 3.5, "volume_Å3_per_atom": 43.18, "magnetic_order": "none", "formation_energy_with_spin_orbit_eV_per_atom": -0.939, "band_gap_with_spin_orbit_eV": 0.0, "states_at_fermi_level_with_spin_orbit_per_eV_per_atom": 0.28, "dimensions_of_bonding": 3, "is_polar": false, "nearest_neighbours_Å": {"Te–Te": 3.05, "K–Te": 3.41, "Rb–Te": 3.59}, "neighbours": {"Rb": "7 Te (1 at 3.59, 4 at 3.71 and 2 at 4.13 Å)", "K": "5 Te (1 at 3.41, 2 at 3.50 and 2 at 3.52 Å)", "Te1": "2 Te at 3.15 Å, 2 K at 3.41 Å and 3 Rb (1 at 3.59 and 2 at 4.13 Å)", "Te2": "2 Te at 3.05 Å (180° apart), 4 K (2 at 3.50 and 2 at 3.52 Å) and 2 Rb at 3.71 Å"}, "lowest_mixture_of_other_formulas": [{"formula": "K2Te2", "space_group": "Pbam", "share_of_atoms": 0.667, "formation_energy_eV_per_atom": -1.014, "structure_is_by_analogy": true}, {"formula": "Rb2Te2", "space_group": "Pbam", "share_of_atoms": 0.333, "formation_energy_eV_per_atom": -1.033, "structure_is_from": "the Materials Project"}], "energy_above_that_mixture_meV_per_atom": 77}, "structure": {"cell": {"a": 17.669, "b": 9.615, "c": 6.1}, "sites": [["Rb", "4c", 0, 0.1684, 0.25], ["K", "8g", 0.1793, 0.6725, 0.25], ["Te", "4c", 0, 0.5414, 0.25], ["Te", "8e", 0.1679, 0, 0]], "relaxed_in": "r²SCAN+rVV10", "before_relaxation": {"source": "a calculated one from the Alexandria database", "space_group": "Cmcm", "cell": {"a": 17.885, "b": 9.833, "c": 6.19}, "sites": [["Rb", "4c", 0, 0.1682, 0.25], ["K", "8g", 0.1799, 0.6749, 0.25], ["Te", "4c", 0, 0.543, 0.25], ["Te", "8e", 0.1682, 0, 0]]}}, "notes_on_the_results": {"notes": ["The relaxed crystal is itself among the listed phases, one from Alexandria.", "No moments survive from a start with parallel spins.", "It has no gap, as the valence and conduction bands overlap, by at least 0.33 eV.", "With spin–orbit coupling it has no gap, as the valence and conduction bands overlap by at least 0.78 eV. Without it there is none, as they overlap by at least 0.33 eV. The two overlaps come from different k-points, so a change in them needn't all be the coupling's."], "on_the_method": {"known_error": "On compounds with a large volume per atom in our tests, it missed measured formation enthalpies by 0.06 eV per atom and volumes by 1.7% on average. Its competing phases and elements may have used any of our builds. Put on one zero, their energies agreed within 0.13 meV per atom in nine of ten, but about one magnetic run in fifty ended in another state."}}, "run_times": {"relaxation_and_ground_state": ["The learned potential PET-MAD, first guess at the structure, which DFT may not use (12 atoms): 14 s on 4 vCPUs (AMD EPYC).", "r²SCAN+rVV10 single point, 2 runs (12 atoms): 44 s (72 k-points, light settings) and 63 s (24 k-points, spin-polarised) on 4 vCPUs (Intel Xeon).", "r²SCAN+rVV10 single point (12 atoms, 72 k-points, spin-polarised, light settings): 12 s on 16 vCPUs (Intel Xeon).", "r²SCAN+rVV10 relaxation, 2 runs (12 atoms): 27 s (80 k-points, 8 steps) and 35 s (180 k-points, 5 steps) on 16 vCPUs (Intel Xeon).", "r²SCAN+rVV10 single point with band energies, 3 runs (12 atoms, 96 k-points): from 12 s (bands at 10 k-points) to 25 s (bands at 96 k-points) on 16 vCPUs (Intel Xeon), summing to 50 s.", "r²SCAN+rVV10 single point with density of states (12 atoms, 45 k-points, 360-point k-mesh for the density of states): 35 s on 16 vCPUs (Intel Xeon).", "r²SCAN+rVV10+SOC single point with density of states (12 atoms, 45 k-points, 360-point k-mesh for the density of states): 46 s on 16 vCPUs (Intel Xeon).", "r²SCAN+rVV10+SOC single point with band energies (12 atoms, 45 k-points, bands at 10 k-points): 24 s on 16 vCPUs (Intel Xeon).", "Together these used 69 vCPU-minutes."]}}